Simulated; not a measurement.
{"formula": "LiICl6", "space_group": "C2/m", "property": "spin–orbit splittings at the band edges", "method": {"name": "r²SCAN with spin–orbit coupling", "program": "dft", "known_error": "In our tests on 11 semiconductors with no atom heavier than tellurium, r²SCAN's split-off energies were typically 5% under the measured ones (in Carrier and Wei, arXiv:cond-mat/0403409), while its gaps are usually too narrow, and its spin splittings have had only one test against measurement (Sakano et al., arXiv:1205.3005)."}, "notes": ["The bands, and so the gap, were made self-consistent with spin–orbit coupling, with no atom moved.", "The crystal has an inversion, which with time reversal keeps every level twofold, so no band's spins are split.", "Coordinates of k are in the reciprocal axes of the conventional cell.", "The remaining notes are on the crystal's structure and ground state.", "The gap of a halide in r²SCAN+rVV10 is typically 25 to 35% too narrow, by our tests.", "With spin–orbit coupling a gap in r²SCAN+rVV10 is usually too narrow, so it needn't be nearer the real one than the gap without."], "caution": "The crystal's structure or ground state is in some doubt; see the notes after the results.", "values": {"r²SCAN_gap_without_the_coupling_eV": 2.28, "r²SCAN_gap_with_the_coupling_eV": 2.13, "valence_top_at": "zone-boundary point k = (0, 0, 0.5)", "conduction_bottom_at": "zone-boundary point k = (0.5, 0.5, 0)", "valence_spin_splitting_meV": 0, "valence_spin_splitting_coefficient_α_eV_Å": 0, "conduction_spin_splitting_meV": 0, "conduction_spin_splitting_coefficient_α_eV_Å": 0}, "structure": {"cell": {"a": 6.364, "b": 10.777, "c": 7.2, "beta": 124.8}, "sites": [["Li", "2a", 0, 0, 0], ["I", "2c", 0, 0, 0.5], ["Cl", "4i", 0.472, 0, 0.7346], ["Cl", "8j", 0.0046, 0.1606, 0.7543]], "relaxed_in": "r²SCAN+rVV10", "starting_structure": "a calculated one from the Alexandria database"}, "ground_state": {"method": "r²SCAN+rVV10", "program": "dft", "energy_above_hull_meV_per_atom": 46, "magnetic_order": "none"}, "notes_on_the_results": {"notes": ["Without the coupling, the conduction edge at the zone-boundary point k = (0.5, 0.5, 0) has three levels within 832 meV. With it, the second pair of levels there lies 840 meV higher than the first, and the third 1.15 eV higher. The closest fit to one threefold level has a split-off energy of 664 meV. That doesn't count as a value, since levels so far apart may be unrelated, and fit by chance.", "Without the coupling, the valence edge isn't a threefold level that lies clear of the other bands, so it gets no split-off energy.", "The remaining notes are on the crystal's structure and ground state.", "The crystal's relaxation moved far from the starting structure."]}, "run_times": {"this_property": ["r²SCAN single point, 2 runs (8 atoms): 6 s (60 k-points) and 11 s (216 k-points) on 4 vCPUs (Intel Xeon).", "r²SCAN single point with band energies, 5 runs (8 atoms, 60 k-points): from 4 s (bands at 11 k-points) to 10 s (bands at 86 k-points) on 4 vCPUs, summing to 29 s.", "r²SCAN+SOC single point with band energies (8 atoms, 60 k-points, with a search for the band edges over many further k-points): 10 s on 16 vCPUs (Intel Xeon).", "Together these used 5.7 vCPU-minutes."]}}